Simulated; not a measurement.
{"formula": "C12H24CdCl6N4O2", "space_group": "P-1", "property": "orbital make-up of the electronic states", "method": {"name": "r²SCAN+rVV10, with Löwdin's projections of the states", "program": "our DFT code", "known_error": "In our tests on 61 crystals, our DFT code and VASP agreed within 0.05 eV on a centre and 1 point on a share nine times in ten, but another choice of orbitals often changes a share by 10 to 60% of itself, and typically moves a centre by 0.1 eV, or by 0.3 for an early metal's d and 0.7 for a metal's p."}, "notes": ["Our DFT code projects the states on free atoms' orbitals, made orthogonal by Löwdin's method, and our own script averages over energy, so counts and shares are approximate.", "A shell's centre is the mean energy of the middle 80% of its filled states, over all its element's atoms, and its marks are the means around their 10% and 90% points. Its count includes its share of the bonds, so a formally empty shell has one too.", "What a shell has below the lowest energy that is counted, as in the 2s bands of N, O and F, is left out, so its count can be short.", "In our tests against measurement (in arXiv:1505.05245 and arXiv:2007.11150), r²SCAN put the d states of Zn and Cd 1.6 to 3.2 eV too high.", "Energies are from the valence-band top, and states are counted down to −12 eV, or −17 for Cd 4d. A shell may have gaps between its marks, so its centre is a mean and needn't be a level. Weight in a distant band can pull a mark far out, and the centre too.", "The shares of the highest filled and the lowest empty state are means over any states that are degenerate with them. Those within 0.3 eV can differ, since a flatter band nearby can outweigh that state.", "The rest of the states lies in shells that aren't named, such as most elements' outer s, or in no orbital, as between the atoms. Most metals' empty p shells aren't projected on, so their neighbours' counts and shares take in part of that weight.", "The remaining notes are on the crystal's structure and ground state.", "In a crystal of molecules, the gap in r²SCAN+rVV10 was typically 35 to 45% narrower than by G₀W₀ in our tests."], "values": {"filled_shells": {"N 2p": {"electrons_per_atom": 3.6, "centre_eV": -7.0, "lower_mark_eV": -9.9, "upper_mark_eV": -3.1}, "H 1s": {"electrons_per_atom": 0.5, "centre_eV": -6.26, "lower_mark_eV": -9.7, "upper_mark_eV": -3.6}, "Cd 4d": {"electrons_per_atom": 10.0, "centre_eV": -6.22, "lower_mark_eV": -6.3, "upper_mark_eV": -5.8}, "C 2p": {"electrons_per_atom": 2.8, "centre_eV": -5.24, "lower_mark_eV": -9.7, "upper_mark_eV": -1.9}, "O 2p": {"electrons_per_atom": 5.0, "centre_eV": -3.91, "lower_mark_eV": -7.3, "upper_mark_eV": -1.5}, "Cl 3p": {"electrons_per_atom": 5.7, "centre_eV": -0.88, "lower_mark_eV": -2.3, "upper_mark_eV": -0.2}}, "shares_within_0.3_eV_of_the_valence_band_top_percent": {"Cl 3p": 94, "Cd 4d": 3, "C 2p": 1, "the rest": 1}, "shares_within_0.3_eV_of_the_conduction_band_bottom_percent": {"C 2p": 74, "N 2p": 21, "Cl 3p": 1, "H 1s": 1, "the rest": 4}, "shares_of_the_highest_filled_state_percent": {"Cl 3p": 93, "Cd 4d": 5, "C 2p": 1, "the rest": 1}, "shares_of_the_lowest_empty_state_percent": {"C 2p": 76, "N 2p": 18, "Cl 3p": 1, "the rest": 5}}, "structure": {"cell": {"a": 7.639, "b": 7.713, "c": 9.593, "alpha": 79.98, "beta": 81.28, "gamma": 66.93}, "sites": [["N", "2i", 0.2709, 0.3537, 0.9524], ["N", "2i", 0.3914, 0.8497, 0.4543], ["H", "2i", 0.0307, 0.0049, 0.6348], ["H", "2i", 0.0688, 0.1832, 0.6372], ["H", "2i", 0.1546, 0.5724, 0.6299], ["H", "2i", 0.1515, 0.3581, 0.9109], ["H", "2i", 0.2163, 0.4464, 0.3951], ["H", "2i", 0.2239, 0.4281, 0.0393], ["H", "2i", 0.2642, 0.9616, 0.4833], ["H", "2i", 0.3147, 0.5913, 0.8363], ["H", "2i", 0.3102, 0.8654, 0.2555], ["H", "2i", 0.3482, 0.2138, 0.9869], ["H", "2i", 0.474, 0.6027, 0.1113], ["H", "2i", 0.5243, 0.172, 0.3463], ["Cd", "1a", 0, 0, 0], ["C", "2i", 0.283, 0.4507, 0.6058], ["C", "2i", 0.3161, 0.3816, 0.4757], ["C", "2i", 0.389, 0.4375, 0.8462], ["C", "2i", 0.4168, 0.3656, 0.7058], ["C", "2i", 0.4201, 0.7885, 0.3273], ["C", "2i", 0.4833, 0.2307, 0.4469], ["O", "2i", 0.0699, 0.1005, 0.5711], ["Cl", "2i", 0.0504, 0.1748, 0.1964], ["Cl", "2i", 0.093, 0.6624, 0.1693], ["Cl", "2i", 0.3535, 0.9232, 0.8946]], "relaxed_in": "r²SCAN+rVV10", "starting_structure": "a measured one from the Crystallography Open Database"}, "ground_state": {"method": "r²SCAN+rVV10", "program": "our DFT code", "energy_above_hull_meV_per_atom": 133, "magnetic_order": "none"}, "run_times": {"this_property": ["Our DFT code, r²SCAN+rVV10 single point with density of states (49 atoms, 48 k-points, 384-point k-mesh for the density of states): 96 s on 16 vCPUs (AMD EPYC)."]}}